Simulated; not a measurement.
{"formula": "WMoTeSe3", "space_group": "P-6m2", "property": "phonon spectrum", "method": {"name": "harmonic phonons by finite displacements in r²SCAN+rVV10", "program": "The DFT code for the forces and phonopy 4.13 for the interpolation, with our own scripts for the force constants and sums", "known_error": "In our tests of r²SCAN on insulators without moments, the highest optical frequency at Γ, without any longitudinal shift, was typically 1.3% from the measured one (91 crystals) and the entropy at 298 K 1.2% (62), with nine in ten within about 6 and 4%, but one soft polar mode was 30% too low."}, "notes": ["The force constants are from frozen waves at 4 distinct wavevectors, on a superlattice that is at least 6 Å across.", "The LO–TO splitting is from Born charges and ε∞ found by perturbation theory with r²SCAN.", "The optical frequencies at Γ are without the shift of the longitudinal modes.", "The sums over the modes are given whether or not the crystal survives to each temperature, and leave out anharmonicity and thermal expansion.", "An instability between the calculated wavevectors could be missed, as could a weak one to a uniform strain.", "The Debye temperature is that of a Debye spectrum with the same mean frequency, and can lie far from the usual one, which rests on the sound waves.", "The dispersion's lines are in the reciprocal axes of the conventional cell, and run from Γ up to the wave that doubles the primitive cell. A point with * is interpolated, which is least sure for the lowest branches, and can make a real mode imaginary. At ζ = 0 the longitudinal modes have their shift for that direction. On a superlattice under 10 Å across, a low mode with * can be off by half or more, as one was in our test of HfVGe.", "The values leave out spin–orbit coupling.", "The remaining notes are on the crystal's structure and ground state.", "Without spin–orbit coupling, a narrow gap in r²SCAN+rVV10 of a compound of Sb, Te, Hg or Tl can be too wide as well as too narrow."], "caution": "Some of these results are doubtful; see the notes after them.", "structure": {"cell": {"a": 3.356, "c": 26.845}, "sites": [["W", "2g", 0, 0, 0.2426], ["Mo", "1c", "1/3", "2/3", 0], ["Mo", "1d", "1/3", "2/3", 0.5], ["Te", "2g", 0, 0, 0.4304], ["Se", "2g", 0, 0, 0.0611], ["Se", "2h", "1/3", "2/3", 0.1813], ["Se", "2h", "1/3", "2/3", 0.304]], "relaxed_in": "r²SCAN+rVV10", "starting_structure": "a calculated one from the Alexandria database"}, "values": {"has_imaginary_modes": null, "highest_frequency_cm-1": 350, "optical_frequencies_at_gamma_cm-1": [16, 16, 17, 17, 23, 23, 26, 28, 39, 120, 120, 166, 166, 173, 173, 173, 173, 177, 242, 242, 243, 243, 243, 243, 244, 251, 251, 282, 282, 297, 303, 303, 349], "highest_longitudinal_frequency_at_gamma_cm-1": 350, "frequencies_at_zone_boundary_cm-1": {"A": [8, 8, 9, 9, 14, 15, 21, 21, 21, 21, 34, 38, 120, 120, 166, 166, 173, 173, 173, 173, 177, 242, 242, 243, 243, 243, 243, 244, 251, 251, 282, 282, 297, 303, 303, 350], "M": [90, 96, 96, 99, 107, 118, 119, 126, 128, 128, 132, 140, 163, 165, 180, 184, 189, 189, 200, 208, 209, 216, 224, 224, 235, 235, 245, 251, 251, 255, 261, 261, 274, 274, 287, 289], "L": [90, 96, 96, 99, 107, 119, 119, 126, 128, 128, 132, 140, 163, 165, 180, 184, 189, 189, 200, 208, 209, 216, 224, 224, 235, 235, 245, 251, 251, 255, 261, 261, 274, 274, 287, 289]}, "dispersion_cm-1": {"(ζ, 0, 0)": {"ζ = 0": [0, 0, 0, 16, 16, 17, 17, 23, 23, 26, 28, 39, 120, 120, 166, 166, 173, 173, 173, 173, 177, 242, 243, 243, 243, 243, 244, 246, 251, 251, 281, 282, 297, 303, 303, 349], "ζ = 1/4*": [63, 67, 67, 73, 73, 75, 79, 80, 95, 98, 98, 117, 131, 154, 166, 173, 181, 181, 190, 197, 197, 223, 224, 224, 239, 239, 244, 258, 263, 263, 277, 277, 278, 284, 291, 320], "ζ = 1/2": [90, 96, 96, 99, 107, 118, 119, 126, 128, 128, 132, 140, 163, 165, 180, 184, 189, 189, 200, 208, 209, 216, 224, 224, 235, 235, 245, 251, 251, 255, 261, 261, 274, 274, 287, 289]}, "(ζ, ζ, 0)": {"ζ = 0": [0, 0, 0, 16, 16, 17, 17, 23, 23, 26, 28, 39, 120, 120, 166, 166, 173, 173, 173, 173, 177, 242, 243, 243, 243, 243, 244, 246, 251, 251, 281, 282, 297, 303, 303, 349], "ζ = 1/3*": [90, 124, 124, 125, 126, 128, 131, 134, 134, 137, 153, 155, 158, 163, 168, 192, 194, 197, 201, 201, 204, 204, 207, 207, 237, 237, 244, 245, 245, 256, 262, 262, 270, 271, 281, 288], "ζ = 1/2": [90, 96, 96, 99, 107, 118, 119, 126, 128, 128, 132, 140, 163, 165, 180, 184, 189, 189, 200, 208, 209, 216, 224, 224, 235, 235, 245, 251, 251, 255, 261, 261, 274, 274, 287, 289]}, "(0, 0, ζ)": {"ζ = 0": [0, 0, 0, 16, 16, 17, 17, 23, 23, 26, 28, 39, 120, 120, 166, 166, 173, 173, 173, 173, 177, 242, 242, 243, 243, 243, 243, 244, 251, 251, 281, 281, 297, 303, 303, 350], "ζ = 1/4*": [4, 4, 7, 13, 13, 19, 19, 21, 22, 22, 32, 39, 120, 120, 166, 166, 173, 173, 173, 173, 177, 242, 242, 243, 243, 243, 243, 244, 251, 251, 281, 281, 297, 303, 303, 350], "ζ = 1/2": [8, 8, 9, 9, 14, 15, 21, 21, 21, 21, 34, 38, 120, 120, 166, 166, 173, 173, 173, 173, 177, 242, 242, 243, 243, 243, 243, 244, 251, 251, 282, 282, 297, 303, 303, 350]}}, "density_of_states": {"bin_width_cm-1": 20, "percent_of_modes": [0, 1, 3, 4, 8, 9, 8, 4, 8, 10, 8, 9, 10, 11, 6, 1, 0, 0]}, "mean_frequency_cm-1": 185, "mean_frequency_by_element_cm-1": {"W": 161, "Mo": 222, "Te": 145, "Se": 193}, "debye_temperature_of_the_mean_frequency_K": 354, "widest_gap_cm-1": 0, "zero_point_energy_meV_per_atom": 34.3, "vibrational_free_energy_meV_per_atom": {"50 K": 34, "100 K": 31, "200 K": 14, "298 K": -14, "600 K": -141, "1000 K": -368}, "vibrational_entropy_J_per_K_mol_atoms": {"50 K": 2.8, "100 K": 9.7, "200 K": 22.4, "298 K": 31.3, "600 K": 48.0, "1000 K": 60.6}, "isochoric_heat_capacity_J_per_K_mol_atoms": {"50 K": 5.9, "100 K": 14.4, "200 K": 21.3, "298 K": 23.2, "600 K": 24.5, "1000 K": 24.8}, "isochoric_specific_heat_at_298_K_J_per_g_K": 0.216, "mean_on_site_force_constant_N_per_m": {"W": 348, "Mo": 316, "Te": 182, "Se": 192}, "rms_displacement_along_one_axis_at_298_K_Å": null, "rms_displacement_along_one_axis_at_0_K_Å": null, "rms_displacement_by_axis_at_298_K_Å": null}, "ground_state": {"method": "r²SCAN+rVV10", "program": "dft", "energy_above_hull_meV_per_atom": 26, "magnetic_order": "none"}, "notes_on_the_results": {"notes": ["The zone's boundary is listed only where a wave doubles the cell. The softest mode there has 35% of its kinetic energy on Te, 28% on W, 24% on Se and 13% on Mo, and moves the atoms mostly perpendicular to c.", "The spectrum has no gap wider than 6 cm⁻¹.", "A mode at Γ or on the zone's boundary is too soft, beside the calculation's noise, to be sure of its frequency or that it's real, so the displacements are unsettled and may be far off, and the sums at 50 to 200 K are less sure than the rest."]}, "run_times": {"this_property": ["r²SCAN+rVV10 single point (12 atoms, 288 k-points): 68 s on 4 vCPUs (Intel Xeon).", "r²SCAN+rVV10 single point, 46 runs: from 36 s (12 atoms, 288 k-points) to 2.7 min (24 atoms, 144 k-points) on 16 vCPUs, summing to 73 min.", "r²SCAN DFPT permittivity and Born charges with their ground state (12 atoms, 242 k-points, further k-points of its own for the field's response): 70 s on 16 vCPUs (Intel Xeon).", "phonopy, phonon spectrum and thermal properties from given force constants (12 atoms): 2 s on 4 vCPUs (AMD EPYC).", "phonopy, phonon density of states from given force constants (12 atoms): 2 s on 4 vCPUs (AMD EPYC).", "phonopy, phonon dispersion from given force constants (12 atoms): 1 s on 4 vCPUs (AMD EPYC).", "Together these used 20 vCPU-hours."]}}